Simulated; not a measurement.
{"series": "Rh(CH2CHCH2)3* + O* → Rh(CH2CHCH2)2* + CH2CH(CH2)O*, on the clean faces of conductors", "what_changes": "the face", "about": "These values are gathered from the members' own records, and the series may have further members that aren't given here. A pair of members is compared in the methods that have both. The methods disagree on it if two put it in opposite orders, each by more than any stated margin, and it's otherwise too close to tell if one is within that margin. Signs are counted likewise. A percentage is null where the mean size is within the margin. Agreement between methods doesn't show that they're right.", "quantities": [{"quantity": "the reaction's energy, in eV", "methods_and_checks": ["Plane-wave PAW DFT. rev-vdW-DF2 made the structures and vibrations, from starts that learned potentials proposed, and r²SCAN+rVV10, optB88-vdW and RPBE are single points on those structures. optB88-vdW is close kin to rev-vdW-DF2, so their agreement shows little, and RPBE has no dispersion, so it binds large fragments too weakly. A star marks what is adsorbed. Each fragment is alone in its cell on a clean face, where a film that grows is crowded and rough. Energies are electronic, with no zero-point energy unless they say so. Against 9 binding energies of H, O and small molecules on Ru, Rh and Ir, derived from measurements, the mean absolute error was 0.33 eV (29% of the mean size) in rev-vdW-DF2, 0.49 (43%) in r²SCAN+rVV10, 0.33 (29%) in optB88-vdW and 0.29 (25%) in RPBE. In rev-vdW-DF2, all of them were too strong. RPBE's error is mostly that of NH₃ and two alkanes, which it binds too weakly or not at all. In rev-vdW-DF2, 7 differences between them of over 0.2 eV (0.61 on average) were 25% off, and 100% had the right sign. So rev-vdW-DF2 missed our pass mark (0.2 eV and 25%, with differences under 50% off and 85% right in sign). Trends between faces are barely tested. No measured case had a halogen, a precursor or a large ligand, or was on Mo or a compound. In all 26 whole reactions that were checked against tabulated enthalpies (of metal halides, carbonyls and RuO₄), all four methods put the way from the gaseous precursor to the film too far uphill, by a mean 1.6 to 1.9 eV a molecule (47% to 57% of the mean size). Their spread doesn't show this error, and how it's shared among the steps is unknown."], "members": [{"member": "Rh(100)", "note": "Rh(CH2CHCH2)3* is 0.22 eV higher in rev-vdW-DF2 in the lowest pose found with no bond past the usual limit.", "rev-vdW-DF2": -0.12, "r²SCAN+rVV10": -0.15, "optB88-vdW": -0.09, "RPBE": -0.23}, {"member": "Rh(211)", "rev-vdW-DF2": 0.1, "r²SCAN+rVV10": 0.06, "optB88-vdW": 0.09, "RPBE": 0.12}], "agreement": {"margin": 0.05, "all methods but RPBE": {"on_each_member's_sign": {"agree": 2, "disagree": 0}, "on_each_pair's_order": {"agree": 1, "disagree": 0}}, "all methods": {"on_each_member's_sign": {"agree": 2, "disagree": 0}, "on_each_pair's_order": {"agree": 1, "disagree": 0}}, "r²SCAN+rVV10 against rev-vdW-DF2": {"on_each_member's_sign": {"agree": 2, "disagree": 0}, "on_each_pair's_order": {"agree": 1, "disagree": 0}, "mean_difference": -0.035, "mean_absolute_difference_as_percent_of_the_mean_size": 31.8, "mean_absolute_difference_in_changes_between_members_as_percent_of_their_mean_size": 4.5}, "optB88-vdW against rev-vdW-DF2": {"on_each_member's_sign": {"agree": 2, "disagree": 0}, "on_each_pair's_order": {"agree": 1, "disagree": 0}, "mean_difference": 0.01, "mean_absolute_difference_as_percent_of_the_mean_size": 18.2, "mean_absolute_difference_in_changes_between_members_as_percent_of_their_mean_size": 18.2}, "RPBE against rev-vdW-DF2": {"on_each_member's_sign": {"agree": 2, "disagree": 0}, "on_each_pair's_order": {"agree": 1, "disagree": 0}, "mean_difference": -0.045, "mean_absolute_difference_as_percent_of_the_mean_size": 59.1, "mean_absolute_difference_in_changes_between_members_as_percent_of_their_mean_size": 59.1}}}, {"quantity": "the barrier, as the rise from the reactants to the highest of them, the top and the products, in eV", "methods_and_checks": ["Plane-wave PAW DFT. rev-vdW-DF2 made the structures and vibrations, from starts that learned potentials proposed, and r²SCAN+rVV10, optB88-vdW and RPBE are single points on those structures. optB88-vdW is close kin to rev-vdW-DF2, so their agreement shows little, and RPBE has no dispersion, so it binds large fragments too weakly. A star marks what is adsorbed. Each fragment is alone in its cell on a clean face, where a film that grows is crowded and rough. Energies are electronic, with no zero-point energy unless they say so. Against 15 barriers of small molecules on Ru, Rh, Ir and NiAl, derived from measurements (three are those of functionals that match molecular beams, one of them RPBE), the mean absolute error was 0.41 eV (46% of the mean size) in rev-vdW-DF2, 0.50 (55%) in r²SCAN+rVV10, 0.35 (39%) in optB88-vdW and 0.16 (18%) in RPBE. On average rev-vdW-DF2 put the 7 from the gas 0.56 eV (77%) too low, the 5 splittings on the surface 0.29 eV (31%) too low and the 3 recombinations 0.28 eV (22%) too high. In rev-vdW-DF2, 29 differences between them of over 0.2 eV (0.87 on average) were 58% off, and 86% had the right sign. So rev-vdW-DF2 missed our pass mark (0.2 eV and 25%, with differences under 50% off and 85% right in sign). RPBE met it. Trends between faces are barely tested. No measured case had a halogen, a precursor or a large ligand, or was on Mo or a silicide. In all 26 whole reactions that were checked against tabulated enthalpies (of metal halides, carbonyls and RuO₄), all four methods put the way from the gaseous precursor to the film too far uphill, by a mean 1.6 to 1.9 eV a molecule (47% to 57% of the mean size). Their spread doesn't show this error, and how it's shared among the steps is unknown."], "members": [{"member": "Rh(100)", "note": "The reactants are still whole on both sides of this saddle, so it only changes how they're bound. Rh(CH2CHCH2)3* is 0.22 eV higher in rev-vdW-DF2 in the lowest pose found with no bond past the usual limit. ", "rev-vdW-DF2": 1.12, "r²SCAN+rVV10": 1.18, "optB88-vdW": 1.15, "RPBE": 1.19}, {"member": "Rh(211)", "note": "On the lowest proposed path DFT couldn't converge this step's saddle, so the barrier is only an estimate, which may be too high or too low. ", "rev-vdW-DF2": 1.16, "r²SCAN+rVV10": 1.27, "optB88-vdW": 1.11, "RPBE": 1.31}], "agreement": {"margin": 0.05, "all methods but RPBE": {"on_each_member's_sign": {"agree": 2, "disagree": 0}, "on_each_pair's_order": {"agree": 0, "disagree": 0, "too_close_to_tell": 1}}, "all methods": {"on_each_member's_sign": {"agree": 2, "disagree": 0}, "on_each_pair's_order": {"agree": 0, "disagree": 0, "too_close_to_tell": 1}}, "r²SCAN+rVV10 against rev-vdW-DF2": {"on_each_member's_sign": {"agree": 2, "disagree": 0}, "on_each_pair's_order": {"agree": 0, "disagree": 0, "too_close_to_tell": 1}, "mean_difference": 0.085, "mean_absolute_difference_as_percent_of_the_mean_size": 7.5, "mean_absolute_difference_in_changes_between_members_as_percent_of_their_mean_size": null}, "optB88-vdW against rev-vdW-DF2": {"on_each_member's_sign": {"agree": 2, "disagree": 0}, "on_each_pair's_order": {"agree": 0, "disagree": 0, "too_close_to_tell": 1}, "mean_difference": -0.01, "mean_absolute_difference_as_percent_of_the_mean_size": 3.5, "mean_absolute_difference_in_changes_between_members_as_percent_of_their_mean_size": null}, "RPBE against rev-vdW-DF2": {"on_each_member's_sign": {"agree": 2, "disagree": 0}, "on_each_pair's_order": {"agree": 0, "disagree": 0, "too_close_to_tell": 1}, "mean_difference": 0.11, "mean_absolute_difference_as_percent_of_the_mean_size": 9.6, "mean_absolute_difference_in_changes_between_members_as_percent_of_their_mean_size": null}}}]}